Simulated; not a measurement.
{"formula": "NpNBr", "space_group": "R-3m", "property": "relaxed structure and formation energy", "method": {"name": "r²SCAN+rVV10", "program": "dft", "known_error": "On compounds of Pa to Cm in our tests, with or without rVV10, it missed over 50 measured formation enthalpies by 0.07 to 0.08 eV per atom and 147 volumes by 2.2% on average."}, "notes": ["A learned potential took the relaxation's first steps, and DFT finished it. No distortion of lower symmetry was looked for, except any that an order of spins or orbitals brings, so the crystal may be unstable against one.", "The values with spin–orbit coupling rest on a further run, with no atom moved and the spins started along c. All the others leave it out. With Pa to Cm we haven't tested the coupling's effect on the formation energy against measurement, and it can differ much between functionals and between programs.", "The hull is built from a list of measured and predicted phases of these elements, in the same method. Most of those were relaxed by a learned potential and then loosely by DFT, which in a few left the potential's cell as it was.", "In our tests the cohesive energies of Th to Cm missed by up to 1 eV per atom.", "The formation energy is relative to α-Np, N₂ molecules and solid Br₂.", "A partly filled 5f shell has several states in r²SCAN, and a calculation can end in one that is up to 0.1 eV per atom above the lowest, with another gap and another ranking of the magnetic orders.", "The moments on neptunium are the spins alone, without the orbital moment, which opposes the spin and is usually as large or larger. The real moments on neptunium, and their order, may be quite different, or they may vanish.", "Neptunium has no stable isotope, so this crystal is radioactive.", "Its gap is called direct or indirect in the zone of the magnetic cell, which is twice as large as the crystal's primitive cell and folds its bands. r²SCAN puts the filled 5f levels of neptunium too high and the empty ones too low, so the real gap may be much wider than r²SCAN's, as it was by 1.5 to 2 eV in our tests of three dioxides.", "Its two gaps alone don't show whether spin–orbit coupling has inverted the bands.", "r²SCAN+rVV10 can choose the wrong magnetic order, or give one to a crystal that really has none."], "caution": "Some of these results are doubtful; see the notes after them.", "values": {"formation_energy_eV_per_atom": -1.778, "energy_above_hull_meV_per_atom": 48, "cohesive_energy_eV_per_atom": 5.51, "band_gap_eV": 0.3, "gap_is_direct": false, "least_direct_gap_eV": 0.55, "density_g_per_cm3": 8.56, "volume_Å3_per_atom": 21.41, "magnetic_order": "antiferromagnetic", "kind_of_order_is_decided_in_this_method": true, "net_moment_μB_per_formula_unit": 0.0, "formation_energy_with_spin_orbit_eV_per_atom": -1.792, "band_gap_with_spin_orbit_eV": 0.47, "dimensions_of_bonding": 2, "is_polar": false, "nearest_neighbours_Å": {"Np–N": 2.27, "Np–Br": 3.01}, "neighbours": {"Np": "4 N (1 at 2.27 and 3 at 2.29 Å) and 3 Br at 3.01 Å", "N": "4 Np (1 at 2.27 and 3 at 2.29 Å)", "Br": "3 Np at 3.01 Å"}, "shortest_distances_of_other_pairs_Å": {"Np–Np": 3.6}, "lowest_mixture_of_other_formulas": [{"formula": "Np2N3", "space_group": "Ia-3", "share_of_atoms": 0.556, "formation_energy_eV_per_atom": -1.554, "structure_is_from": "the Materials Project"}, {"formula": "NpBr3", "space_group": "P6_3/m", "share_of_atoms": 0.444, "formation_energy_eV_per_atom": -1.952, "structure_is_from": "the Materials Project"}], "energy_above_that_mixture_meV_per_atom": -47}, "structure": {"cell": {"a": 3.854, "c": 29.952}, "sites": [["Np", "6c", 0, 0, 0.1195], ["N", "6c", 0, 0, 0.1954], ["Br", "6c", 0, 0, 0.3852]], "relaxed_in": "r²SCAN+rVV10", "before_relaxation": {"source": "a calculated one from the Alexandria database", "space_group": "R-3m", "cell": {"a": 3.826, "c": 31.818}, "sites": [["Np", "6c", 0, 0, 0.1229], ["N", "6c", 0, 0, 0.1931], ["Br", "6c", 0, 0, 0.3925]]}}, "notes_on_the_results": {"notes": ["Through its 4 N and 3 Br, Np shares edges with 9 Np.", "The strongest bonds, judged by their lengths, form layers, and the shortest contact between those is Br–Br at 3.82 Å.", "The crystal lies 48 meV per atom above another structure of this formula, one built by analogy with a form of UNBr, in space group P4/nmm. That structure has a formation energy of −1.825 eV per atom and 20.1 Å³ per atom, and is listed with 6 atoms in its primitive cell. On its own mesh of k-points, that structure's gap is 0.1 eV in r²SCAN+rVV10 (a full calculation may find another magnetic order, and a gap that differs by about 1 eV).", "The starting structure's symmetry leaves electrons in a partly filled degenerate level, so strains that split it were tried too, and led to this state.", "Spin–orbit coupling, which the search of orders leaves out, splits an f shell's levels by itself, so the real crystal may gain nothing by distorting.", "A distortion to a lower symmetry strains the crystal by up to 1.3% and shifts atoms by up to 0.05 Å, which is averaged out in the structure that is given. Before that averaging, Np has 4 N (1 at 2.22, 1 at 2.27 and 2 at 2.33 Å)."]}, "run_times": {"relaxation_and_ground_state": ["The learned potential PET-OMat, first guess at the structure, which DFT may not use (6 atoms): 14 s on 4 vCPUs (Intel Xeon).", "r²SCAN+rVV10 single point, 20 runs: from 22 s (6 atoms, 338 k-points, light settings) to 3.0 min (12 atoms, 45 k-points, spin-polarised, light settings) on 4 vCPUs (Intel Xeon), summing to 23 min.", "r²SCAN+rVV10 single point, 12 runs (spin-polarised): from 11 s (12 atoms, 60 k-points, light settings) to 4.8 min (12 atoms, 392 k-points) on 16 vCPUs, summing to 24 min.", "r²SCAN+rVV10 relaxation, 10 runs (spin-polarised): from 83 s (6 atoms, 432 k-points, 11 steps) to 14 min (12 atoms, 96 k-points, 22 steps) on 16 vCPUs, summing to 39 min.", "r²SCAN+rVV10 single point with band energies, 3 runs (12 atoms, spin-polarised): from 1.7 min (48 k-points, bands at 13 k-points) to 7.0 min (392 k-points, bands at 14 k-points) on 16 vCPUs (Intel Xeon), summing to 14 min.", "r²SCAN+rVV10+SOC single point with band energies, 2 runs (12 atoms, 48 k-points): 4.9 min (bands at 13 k-points) and 18 min (with a search for the band edges over many further k-points) on 16 vCPUs.", "Together these used 28 vCPU-hours."]}}